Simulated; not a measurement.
{"formula": "CuIn2F8", "space_group": "C2/m", "property": "band gap and magnetic moments under pressure", "method": {"name": "r²SCAN, from cells of slightly less and more volume with the shape and atoms relaxed, at 0 K", "program": "dft", "known_error": "In our tests of r²SCAN on nine mostly stiff crystals without moments, the gap's dE/d ln V was on average 1.0 eV from the measured one and its dE/dP 7 meV per GPa, though a soft crystal's error per GPa can be many times that, and those tests say nothing of a magnet's slopes."}, "notes": ["The remaining notes are on the crystal's structure and ground state.", "r²SCAN can choose the wrong magnetic order, or give one to a crystal that really has none."], "caution": "Some of these results are doubtful; see the notes after them.", "values": {"gap_slope_with_pressure_meV_per_GPa": -15.2, "gap_slope_with_log_volume_eV": 0.91, "least_direct_gap_slope_with_log_volume_eV": 0.99, "log_moment_slope_with_log_volume": -0.01, "hydrostatic_bulk_modulus_GPa": 59.5}, "structure": {"cell": {"a": 8.783, "b": 6.642, "c": 4.905, "beta": 104.18}, "sites": [["Cu", "2a", 0, 0, 0], ["In", "4i", 0.3195, 0, 0.5715], ["F", "4i", 0.1418, 0, 0.7786], ["F", "4i", 0.4348, 0, 0.2397], ["F", "8j", 0.1504, 0.196, 0.2823]], "relaxed_in": "r²SCAN", "starting_structure": "a calculated one from the Alexandria database"}, "ground_state": {"method": "r²SCAN", "program": "dft", "energy_above_hull_meV_per_atom": 31, "band_gap_eV": 1.26, "magnetic_order": "antiferromagnetic"}, "notes_on_the_results": {"notes": ["With 2% less and more volume (steps of 0.02 in ln V), and the shape and atoms relaxed, in the same magnetic order, the pressure changes by +1.19 and −1.20 GPa, which is a bulk modulus of 59.5 GPa. Each 1% of volume changes a by −0.09%, b by 0.22% and c by 0.81%, and the angles too.", "The r²SCAN gap changes by −16 meV when squeezed and by +21 meV when stretched, so dE/d ln V is 0.91 eV and dE/dP is −15.2 meV per GPa.", "The least direct gap changes by −18 meV when squeezed and by +22 meV when stretched, so its dE/d ln V is 0.99 eV and its dE/dP is −16.7 meV per GPa.", "The integral of the spin density's size, which is 0.09 μB per atom, changes by +0.06% when squeezed and by 0.00% when stretched, so d ln m/d ln V is −0.01.", "A slope of under 1 eV in the volume is within the method's error, so even its sign is unsure.", "The remaining notes are on the crystal's structure and ground state.", "Without a U, the gap in r²SCAN of a compound with moments on an open d shell can be several times too narrow."]}, "run_times": {"this_property": ["r²SCAN relaxation in a fixed cell, 7 runs (22 atoms, 144 k-points, spin-polarised): from 23 s (2 steps) to 71 s (5 steps) on 16 vCPUs (Intel Xeon), summing to 5.4 min.", "r²SCAN single point with band energies, 3 runs (22 atoms, 144 k-points, spin-polarised): from 27 s (bands at 51 k-points) to 32 s (bands at 58 k-points) on 16 vCPUs (Intel Xeon), summing to 88 s.", "Together these used 1.8 vCPU-hours."]}}